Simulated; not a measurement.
{"formula": "MgMn2Se4", "space_group": "Fd-3m", "property": "magnetic moments under pressure", "method": {"name": "r²SCAN, from cells of slightly less and more volume with the shape and atoms relaxed, at 0 K", "program": "dft", "known_error": "In our tests of r²SCAN on three strongly magnetic metals, the net moment's fall with pressure was within 12% of the measured one in two of them, but three times too small in YFe₂, and in 29 crystals whose d ln m/d ln V was 1 or more, another meta-GGA found no magnetic order in half, and typically differed by a factor of two in the rest."}, "notes": ["The remaining notes are on the crystal's structure and ground state.", "Without a U, r²SCAN can turn an insulating sulfide or selenide with moments into a metal, as r²SCAN did GaV₄S₈ in our tests, though most such metals had no gap in HSE06 either.", "r²SCAN can give a metal moments that are too large, or that the real one lacks, and can choose the wrong order."], "caution": "The crystal's structure or ground state is in some doubt; see the notes after the results.", "values": {"log_moment_slope_with_log_volume": 0.46, "hydrostatic_bulk_modulus_GPa": 61.4}, "structure": {"origin_choice": 2, "cell": {"a": 10.846}, "sites": [["Mg", "8a", 0.125, 0.125, 0.125], ["Mn", "16d", 0.5, 0.5, 0.5], ["Se", "32e", 0.2609, 0.2609, 0.2609]], "relaxed_in": "r²SCAN", "starting_structure": "a guess, made by putting other elements into another crystal's structure, and relaxing or resizing it with learned potentials"}, "ground_state": {"method": "r²SCAN", "program": "dft", "energy_above_hull_meV_per_atom": 54, "magnetic_order": "ferromagnetic"}, "notes_on_the_results": {"notes": ["With 2% less and more volume (steps of 0.02 in ln V), and the shape and atoms relaxed, in the same magnetic order, the pressure changes by +1.28 and −1.18 GPa, which is a bulk modulus of 61.4 GPa.", "The integral of the spin density's size, which is 1.31 μB per atom, changes by −0.90% when squeezed and by +0.92% when stretched, so d ln m/d ln V is 0.46. The net moment doesn't change.", "The remaining notes are on the crystal's structure and ground state.", "The Mn ions lie on a symmetry axis and, by a rough count from the net moment, may have their d level partly filled, and no run started from a Jahn–Teller distortion that alternates from ion to ion. So r²SCAN could have missed a gap that needs such a distortion, or an order of the orbitals or charges."]}, "run_times": {"this_property": ["r²SCAN relaxation in a fixed cell, 3 runs (14 atoms, 7×7×7 k-mesh, spin-polarised, 2 steps): 12 to 16 s each on 16 vCPUs (AMD EPYC), summing to 44 s."]}}